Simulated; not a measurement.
{"formula": "In(SeO3)(OH)", "space_group": "P-1", "property": "electric field gradients and quadrupole couplings", "method": {"name": "r²SCAN", "program": "dft", "known_error": "In our tests on 74 crystals, 83 quadrupole couplings of various elements lay typically 10% from the measured ones, and within 25% four times in five, though small ones can be far off."}, "notes": ["The gradients are for atoms at rest. Vzz is the tensor's principal value of largest size. A coupling is the size of eQVzz/h, for the isotope's tabulated quadrupole moment Q (Stone, IAEA, INDC(NDS)-0833, 2021). A site's number counts its element's sites in the structure's order.", "Spin–orbit coupling is left out, which can move the gradients at and beside In. In our tests it moved some heavy elements' by next to nothing, and Bi's in Bi₂Se₃ by over half.", "Our tests had no ²H. Where water or a CH₃, NH₃ or NH₄ group turns, a measured coupling is an average, and can be far smaller.", "The remaining notes are on the crystal's structure and ground state.", "The gap in r²SCAN is typically 20 to 30% too narrow, by our tests."], "caution": "The crystal's structure or ground state is in some doubt; see the notes after the results.", "values": {"sites": {"In1": {"Vzz_1e21_V_per_m2": 5.64, "asymmetry": 0.28, "Vzz_axis": "at 83° to its shortest bond (to O)", "isotope": "115In", "quadrupole_coupling_size_MHz": 105, "highest_NQR_line_MHz": 17.4}, "In2": {"Vzz_1e21_V_per_m2": -5.04, "asymmetry": 0.75, "Vzz_axis": "at 40° to its shortest bond (to O)", "isotope": "115In", "quadrupole_coupling_size_MHz": 94.0, "highest_NQR_line_MHz": 14.9}, "H1": {"Vzz_1e21_V_per_m2": 4.01, "asymmetry": 0.1, "isotope": "2H", "quadrupole_coupling_size_MHz": 0.277, "highest_NQR_line_MHz": 0.215}, "H2": {"Vzz_1e21_V_per_m2": 3.94, "asymmetry": 0.1, "isotope": "2H", "quadrupole_coupling_size_MHz": 0.272, "highest_NQR_line_MHz": 0.211}, "Se1": {"Vzz_1e21_V_per_m2": -36.5, "asymmetry": 0.18}, "Se2": {"Vzz_1e21_V_per_m2": -36.2, "asymmetry": 0.23}, "O1": {"Vzz_1e21_V_per_m2": -12.3, "asymmetry": 0.67, "isotope": "17O", "quadrupole_coupling_size_MHz": 7.64, "highest_NQR_line_MHz": 2.13}, "O2": {"Vzz_1e21_V_per_m2": 14.7, "asymmetry": 0.4, "isotope": "17O", "quadrupole_coupling_size_MHz": 9.08, "highest_NQR_line_MHz": 2.64}, "O3": {"Vzz_1e21_V_per_m2": 13.8, "asymmetry": 0.18, "isotope": "17O", "quadrupole_coupling_size_MHz": 8.56, "highest_NQR_line_MHz": 2.55}, "O4": {"Vzz_1e21_V_per_m2": 13.0, "asymmetry": 0.65, "isotope": "17O", "quadrupole_coupling_size_MHz": 8.08, "highest_NQR_line_MHz": 2.26}, "O5": {"Vzz_1e21_V_per_m2": 13.6, "asymmetry": 0.64, "isotope": "17O", "quadrupole_coupling_size_MHz": 8.43, "highest_NQR_line_MHz": 2.37}, "O6": {"Vzz_1e21_V_per_m2": -12.4, "asymmetry": 0.6, "isotope": "17O", "quadrupole_coupling_size_MHz": 7.69, "highest_NQR_line_MHz": 2.17}, "O7": {"Vzz_1e21_V_per_m2": 14.6, "asymmetry": 0.24, "isotope": "17O", "quadrupole_coupling_size_MHz": 9.06, "highest_NQR_line_MHz": 2.69}, "O8": {"Vzz_1e21_V_per_m2": 14.3, "asymmetry": 0.21, "isotope": "17O", "quadrupole_coupling_size_MHz": 8.87, "highest_NQR_line_MHz": 2.64}}}, "structure": {"cell": {"a": 5.686, "b": 8.051, "c": 8.171, "alpha": 87.96, "beta": 79.69, "gamma": 83.1}, "sites": [["In", "2i", 0.1075, 0.0211, 0.1857], ["In", "2i", 0.308, 0.6853, 0.4862], ["H", "2i", 0.1564, 0.2393, 0.3918], ["H", "2i", 0.4873, 0.0792, 0.6972], ["Se", "2i", 0.102, 0.3596, 0.765], ["Se", "2i", 0.4285, 0.7297, 0.8817], ["O", "2i", 0.0082, 0.2146, 0.3598], ["O", "2i", 0.1432, 0.1565, 0.7074], ["O", "2i", 0.151, 0.5647, 0.3056], ["O", "2i", 0.1677, 0.8656, 0.959], ["O", "2i", 0.3269, 0.4367, 0.615], ["O", "2i", 0.3549, 0.8826, 0.3148], ["O", "2i", 0.36, 0.1806, 0.0469], ["O", "2i", 0.4737, 0.7852, 0.678]], "relaxed_in": "r²SCAN", "starting_structure": "a calculated one from the Materials Project"}, "ground_state": {"method": "r²SCAN", "program": "dft", "energy_above_hull_meV_per_atom": 0, "magnetic_order": "none"}, "notes_on_the_results": {"notes": ["By Löwdin's projections, In1's p orbital along the axis of Vzz holds 0.37 electrons, and the two across it 0.38 each on average; In2's p orbital along the axis of Vzz holds 0.40 electrons, and the two across it 0.38 each on average. These counts move charge from anions to cations, so they compare only between sites with like neighbours, and to about 0.03 electron. In our tests an imbalance of under 0.2 electron followed the gradient poorly.", "The remaining notes are on the crystal's structure and ground state.", "Learned potentials relaxed some other structures of this formula and put them higher, and DFT didn't calculate them, so one may still be lower."]}, "run_times": {"this_property": ["r²SCAN single point with electric field gradients (28 atoms, 112 k-points): 19 s on 16 vCPUs (AMD EPYC).", "r²SCAN single point (28 atoms, 112 k-points): 27 s on 16 vCPUs (AMD EPYC).", "Together these used 12 vCPU-minutes."]}}